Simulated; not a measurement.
{"formula": "CoCrTeO6", "space_group": "P-31c", "property": "lattice thermal conductivity", "of": {"temperature_K": 300}, "method": {"name": "harmonic phonons by finite displacements in r²SCAN+U", "program": "Our DFT code for the forces and phonopy 4.13 for the interpolation, with our own scripts for the force constants and sums", "known_error": "In our tests of r²SCAN, 11 of 136 crystals with a measured structure had an imaginary mode, and in 7 crystals whose lowest mode was at 20i to 73i cm⁻¹, VASP's lay within 9 cm⁻¹ of it."}, "notes": ["The electrons are smeared by 0.15 eV, which weakens any anomaly that comes from the Fermi surface.", "r²SCAN can invent an imaginary mode in a magnetic metal: in our test it gave a stable ferromagnet (hcp Co) a large one, in two programs.", "The k-points can move a metal's low modes far: in our tests a denser mesh raised one by half in one metal, and made a large imaginary one real in another.", "The values leave out spin–orbit coupling.", "The remaining notes are on the crystal's structure and ground state.", "r²SCAN+U can choose the wrong magnetic order, or give one to a crystal that really has none."], "caution": "Some of these results are doubtful; see the notes after them.", "structure": {"cell": {"a": 5.023, "c": 8.816}, "sites": [["Co", "2b", 0, 0, 0], ["Cr", "2c", "1/3", "2/3", 0.25], ["Te", "2d", "2/3", "1/3", 0.25], ["O", "12i", -0.001, 0.352, 0.633]], "relaxed_in": "r²SCAN+U (U = 2.3 eV on Co and 1 eV on Cr)", "starting_structure": "a calculated one from the Alexandria database"}, "values": {"conductivity_W_per_m_K": null}, "ground_state": {"method": "r²SCAN+U", "program": "our DFT code", "energy_above_hull_meV_per_atom": 72, "magnetic_order": "ferrimagnetic"}, "notes_on_the_results": {"notes": ["No conductivity was calculated, since the Boltzmann equation needs every phonon to be real.", "The imaginary modes weren't calculated again with more k-points, although too few can make one where the bands are steep.", "There are imaginary modes at 2 of the 4 wavevectors that were calculated. The lowest calculated mode is 217i cm⁻¹ at M. It has 54% of its kinetic energy on O, 23% on Te and 23% on Cr, and moves the atoms mostly perpendicular to c. O moves furthest. So the crystal, as calculated, would distort at 0 K, unless zero-point motion prevents it. Heat can make such a structure stable, which harmonic phonons can't show.", "The remaining notes are on the crystal's structure and ground state.", "The Co and Cr ions lie on a symmetry axis and, by a rough count from the net moment, may have their d level partly filled, and no run started from a Jahn–Teller distortion that alternates from ion to ion. So r²SCAN+U could have missed a gap that needs such a distortion, or an order of the orbitals or charges.", "The crystal comes out as a metal with its U, which suits insulators: a U favours moments, and an order of charges or orbitals that would open a gap can be missed."]}, "run_times": {"this_property": ["Our DFT code, r²SCAN+U single point, 48 runs (spin-polarised): from 12 s (18 atoms, 384 k-points) to 9.0 min (36 atoms, 192 k-points) on 16 vCPUs, summing to 3.4 h.", "phonopy, phonon spectrum and thermal properties from given force constants (18 atoms): 2 s on 4 vCPUs (AMD EPYC).", "phonopy, phonon density of states from given force constants (18 atoms): 2 s on 4 vCPUs (AMD EPYC).", "Together these used 54 vCPU-hours."]}}